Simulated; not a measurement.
{"formula": "RbCaInCl6", "space_group": "P-31c", "property": "spin–orbit splittings at the band edges", "method": {"name": "r²SCAN with spin–orbit coupling", "program": "dft", "known_error": "In our tests on 11 semiconductors with no atom heavier than tellurium, r²SCAN's split-off energies were typically 5% under the measured ones (in Carrier and Wei, arXiv:cond-mat/0403409), while its gaps are usually too narrow, and its spin splittings have had only one test against measurement (Sakano et al., arXiv:1205.3005)."}, "notes": ["The bands, and so the gap, were made self-consistent with spin–orbit coupling, with no atom moved.", "The crystal has an inversion, which with time reversal keeps every level twofold, so no band's spins are split.", "The remaining notes are on the crystal's structure and ground state.", "The gap of a halide in r²SCAN+rVV10 is typically 25 to 35% too narrow, by our tests."], "structure": {"cell": {"a": 6.881, "c": 13.81}, "sites": [["Rb", "2b", 0, 0, 0], ["Ca", "2c", "1/3", "2/3", 0.25], ["In", "2d", "2/3", "1/3", 0.25], ["Cl", "12i", 0.0216, 0.3825, 0.643]], "relaxed_in": "r²SCAN+rVV10", "starting_structure": "a calculated one from the Alexandria database"}, "values": {"r²SCAN_gap_without_the_coupling_eV": 4.57, "r²SCAN_gap_with_the_coupling_eV": 4.56, "valence_top_at": "Γ", "conduction_bottom_at": "Γ", "valence_spin_splitting_meV": 0, "valence_spin_splitting_coefficient_α_eV_Å": 0, "conduction_spin_splitting_meV": 0, "conduction_spin_splitting_coefficient_α_eV_Å": 0}, "ground_state": {"method": "r²SCAN+rVV10", "program": "dft", "energy_above_hull_meV_per_atom": 23, "magnetic_order": "none"}, "notes_on_the_results": {"notes": ["Without the coupling, neither edge is a threefold level that lies clear of the other bands, so no split-off energy is given."]}, "run_times": {"this_property": ["r²SCAN single point, 2 runs (18 atoms): 19 s (32 k-points) and 25 s (75 k-points) on 4 vCPUs (Intel Xeon).", "r²SCAN single point with band energies (18 atoms, 32 k-points, bands at 29 k-points): 17 s on 16 vCPUs (Intel Xeon).", "r²SCAN single point with band energies (18 atoms, 32 k-points, bands at 10 k-points): 26 s on 4 vCPUs (Intel Xeon).", "r²SCAN+SOC single point with band energies (18 atoms, 32 k-points, with a search for the band edges over many further k-points): 30 s on 16 vCPUs (Intel Xeon).", "Together these used 17 vCPU-minutes."]}}